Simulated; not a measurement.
{"formula": "Er2YbSe4", "space_group": "Pnma", "property": "orbital make-up of the electronic states", "method": {"name": "r²SCAN+rVV10, with Löwdin's projections of the states", "program": "our DFT code", "known_error": "In our tests on 61 crystals, our DFT code and VASP agreed within 0.05 eV on a centre and 1 point on a share nine times in ten, but another choice of orbitals often changes a share by 10 to 60% of itself, and typically moves a centre by 0.1 eV, or by 0.3 for an early metal's d and 0.7 for a metal's p."}, "notes": ["Our DFT code projects the states on free atoms' orbitals, made orthogonal by Löwdin's method, and our own script averages over energy, so counts and shares are approximate.", "A shell's centre is the mean energy of the middle 80% of its filled states, over all its element's atoms, and its marks are the means around their 10% and 90% points. Its count includes its share of the bonds, so a formally empty shell has one too.", "Energies are from the Fermi level, and states are counted down to −12 eV, or −17 for Er 5d, Yb 5d and Se 4p. A shell may have gaps between its marks, so its centre is a mean and needn't be a level. Weight in a distant band can pull a mark far out, and the centre too.", "Densities of states are of both spins, and are converged to about 5%, except beside narrow peaks and in dips. Those at the Fermi level are averaged over about 0.1 eV, so beside a steep edge they take in its tail.", "Most metals' empty p shells aren't projected on, so their neighbours' counts and shares take in part of that weight.", "The d shells of Er and Yb are wide enough to take in part of the neighbours' states, so their weight in the filled states and at the Fermi level can be too high.", "These states are calculated without spin–orbit coupling, which would split Se 4p and Yb 4f.", "The remaining notes are on the crystal's structure and ground state.", "Er is calculated as trivalent, with its 4f electrons held in the core, so their moment and levels are left out. Its PAW file is pslibrary's, regenerated with an added f projector that was set by agreement with VASP.", "r²SCAN binds trivalent Yb too weakly, by about 0.6 eV for each Yb atom beyond its usual error, and divalent YbCl₂ by 0.4, in our tests against measurement.", "The ground state's values with spin–orbit coupling are our DFT code's without it, plus the changes that VASP finds in r²SCAN, since our DFT code can't add it with our PAW files that hold 4f electrons in the core."], "caution": "The crystal's structure or ground state is in some doubt; see the notes after the results.", "values": {"filled_shells": {"Er 5d": {"electrons_per_atom": 1.8, "centre_eV": null, "lower_mark_eV": null, "upper_mark_eV": -2.5}, "Yb 5d": {"electrons_per_atom": 1.6, "centre_eV": null, "lower_mark_eV": null, "upper_mark_eV": -2.7}, "Yb 4f": {"electrons_per_atom": 13.8, "centre_eV": -0.09, "lower_mark_eV": -0.2, "upper_mark_eV": 0.0}, "Se 4p": {"electrons_per_atom": 4.7, "centre_eV": -3.82, "lower_mark_eV": -5.3, "upper_mark_eV": -2.5}}, "states_at_the_fermi_level_per_eV_per_atom": null, "mean_states_per_eV_per_atom_in_ranges_from_the_fermi_level": {"−1.5 to 0 eV": 1.33, "−0.3 to 0 eV": 6.67, "0 to 0.3 eV": 0.057, "0 to 1.5 eV": 0.3}, "shares_at_the_fermi_level_percent": {"Yb 4f": 98, "Er 5d": 1, "Se 4p": 1}, "states_at_the_fermi_level_per_eV_per_atom_of_its_element": null}, "structure": {"cell": {"a": 13.262, "b": 3.974, "c": 13.492}, "sites": [["Er", "4c", 0.1078, 0.25, 0.0795], ["Er", "4c", 0.1479, 0.25, 0.6996], ["Yb", "4c", 0.3691, 0.25, 0.9148], ["Se", "4c", 0.0345, 0.25, 0.879], ["Se", "4c", 0.2144, 0.25, 0.2626], ["Se", "4c", 0.2557, 0.25, 0.5202], ["Se", "4c", 0.4714, 0.25, 0.1141]], "relaxed_in": "r²SCAN+rVV10", "starting_structure": "a calculated one from the Materials Project"}, "ground_state": {"method": "r²SCAN+rVV10", "program": "our DFT code", "energy_above_hull_meV_per_atom": 0, "magnetic_order_without_the_4f_moments_of_Er": "none"}, "notes_on_the_results": {"notes": ["Part of Er 5d lies far down, among the s bands, which pull its lower mark down to −12.9 eV, and can pull its centre too, which comes out at −4.85 eV, so neither is given as a value.", "Part of Yb 5d lies far down, among the s bands, which pull its lower mark down to −13.9 eV, and can pull its centre too, which comes out at −6.35 eV, so neither is given as a value.", "No value is given for the states at the Fermi level, since the states vary too steeply with energy there for an average to describe them.", "Within 1.5 eV of the Fermi level the density of states, per eV and atom and averaged over about 0.1 eV, is highest (9.66) at −0.10 eV. It stays above half of that from −0.18 to +0.03 eV. Unaveraged, it is under 0.002, as in a gap or a very light band, from about −1.67 to −0.32 eV.", "The remaining notes are on the crystal's structure and ground state.", "r²SCAN puts ytterbium's filled 4f states too high, which often closes a gap. In that functional the crystal's electrons nearly fill whole bands, so the real one may well be a semiconductor."]}, "run_times": {"this_property": ["Our DFT code, r²SCAN+rVV10 single point with density of states (28 atoms, 81 k-points, 425-point k-mesh for the density of states): 4.1 min on 16 vCPUs (AMD EPYC)."]}}